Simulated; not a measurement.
{"conductor": "Al3Sc (L12)", "space_group": "Pm-3m (221)", "shape": "a free-standing wire along [111]", "atoms_in_the_bare_cut's_repeat": "Al9Sc3", "nominal_diameter_nm_at_r²SCAN's_lattice": 0.61, "series": ["The wires of Al3Sc (L12) along [111]"], "about": "The ballistic conductance counts the channels that are open along the current, with the atoms at rest. It's the most that this perfect periodic structure could pass, with ideal contacts, and isn't a resistivity: a real line conducts far less once it's longer than a mean free path, and roughness can scatter its surface's states most.", "method": "Plane-wave PAW DFT in VASP, in r²SCAN, PBEsol and RPBE, at 450 eV, with the datasets Al and Sc_sv, about 11 Å of vacuum and no dipole correction. The structure is r²SCAN's, and in PBEsol and RPBE it's scaled evenly to that method's own bulk volume, without being relaxed again. The self-consistent run, which gives the work function, has a Gaussian smearing of 0.06 eV, and k-points that span 60 Å or more. In its fixed potential we took the bands and their slopes at 36 k-points in r²SCAN, on a mesh that is 4 times as fine near the Fermi level. Our own script then continued each level linearly across its cell of that mesh, found the chemical potential at 300 K, and averaged the number of open channels over the electrons' energies. The bulk's values are calculated likewise, along the same direction. The nominal diameter and cross-section are those of a cylinder that holds the conductor's atoms at the bulk's mean volume for an atom. The excess energy is at 0 K, over as much of the bulk crystal as its atoms make. 1 fΩ m² is 10⁻¹⁵ Ω m², and one quantum is 77.5 µS.", "structure_found_by": "Of the round cuts of about this diameter through the crystal, we took the one that breaks the fewest bonds for its girth and keeps near the formula, by a count of bonds and not by DFT. It keeps r²SCAN's bulk lattice along its axis, in the shortest repeat. PBEsol relaxed all its atoms, both as cut and from a shaken start with no symmetry. The shaken one ended no lower, to within 5 meV, so r²SCAN then relaxed the other. Longer repeats and other packings weren't searched, so it needn't be the lowest form, and a real wire might reconstruct or break up. r²SCAN's relaxation has 0.1 eV of smearing, and k-points that span 40 Å or more. With those it also tried a start with parallel moments and one with mixed signs. The cell is 0.030 eV lower with moments, so it was relaxed again with them. r²SCAN's final run at that structure had a largest moment of 0.18 μB and a conductance along [111] of 0.543 per fΩ m². It started from the relaxation's moments on the atoms, which needn't restart the relaxation's state. Another start ended 7 meV lower, with a largest moment of 0.45 μB and a conductance along [111] of 0.447 per fΩ m². On k-points that span 150 Å, a new start gained 10.7 meV at best. We then relaxed it once more, from that other start, with those k-points and the final run's smearing, and with each stage taking the last one's density. It then lay 55 meV below the first of those two states. The results are all at this last structure, where the other methods start from its moments, and take a start from larger ones only if it ends over 3 meV lower. Another magnetic order may be lower still.", "tests": "Our sums gave free electrons' exact conductance within 1% in one, two and three dimensions, but they can miscount at a node or a small gap, usually upwards, unless the mesh there is very fine. Several metals' bulk conductances are within about 1% of those that a second code, our DFT code, gave by another method, and CoSi's and CuAl2's within 3%. A finer mesh moved most tested bulks' by at most about 1%. In six wires, of Cu, Ru, Mo, NiAl, CoSi and NbAs, a cutoff of 600 eV, 5 Å more vacuum or denser k-points in the self-consistent run moved r²SCAN's conductance by at most 1.3%, its excess energy by 0.2% and its work function by 0.09 eV (2%). Two other settings matter more. ", "lab_check": "The conductance hasn't been checked against measurements. The work functions missed our check, on 24 clean faces of ten elements, in films of 1.5 nm or more, against Derry, Kern and Worth's recommended values (as arXiv:1902.07811 quotes them). On average r²SCAN's were 0.28 eV (5.9%) off, PBEsol's 0.20 eV (4.2%) and RPBE's 0.41 eV (8.7%), mostly too low, where our mark was 5%. Their changes between faces were 38 to 43% off, against a mark of 35%, though about 89% had the right sign.", "doubts": ["Some of these results are doubtful; see the notes after them."], "results": {"r²SCAN": {"ballistic_conductance_along": {"[111]": {"in_quanta_of_2e2_over_h": 1.56, "per_area_of_the_cross_section_per_fOhm_m2": 0.419, "the_bulk's_per_fOhm_m2": 0.546, "over_the_bulk's": 0.768, "quanta_with_the_chemical_potential_shifted_by_eV": {"-0.2": 2.75, "-0.1": 2.3, "+0.1": 1.56, "+0.2": 2.4}, "percent_in_the_up_spin": 35, "conductivity_over_the_bulk's_if_all_states_had_one_lifetime": 0.441}}, "density_of_states_at_the_chemical_potential_per_eV_and_atom_of_the_conductor": 0.277, "the_bulk's_density_of_states": 0.291, "work_function_eV": 3.72, "excess_energy_eV_per_atom": 1.244, "excess_energy_per_nominal_surface_J_m2": 1.77, "moments_in_the_atoms'_spheres_muB": {"least": 0.01, "most": 0.46, "sum": 2.13}}, "PBEsol": {"lengths_scaled_by": 0.9967, "ballistic_conductance_along": {"[111]": {"in_quanta_of_2e2_over_h": 2.08, "per_area_of_the_cross_section_per_fOhm_m2": 0.56, "the_bulk's_per_fOhm_m2": 0.55, "over_the_bulk's": 1.02, "quanta_with_the_chemical_potential_shifted_by_eV": {"-0.2": 3.53, "-0.1": 2.99, "+0.1": 1.89, "+0.2": 4.17}, "percent_in_the_up_spin": 26, "conductivity_over_the_bulk's_if_all_states_had_one_lifetime": 0.49}}, "density_of_states_at_the_chemical_potential_per_eV_and_atom_of_the_conductor": 1.02, "the_bulk's_density_of_states": 0.31, "work_function_eV": 3.89, "excess_energy_eV_per_atom": 1.284, "excess_energy_per_nominal_surface_J_m2": 1.84, "moments_in_the_atoms'_spheres_muB": {"least": 0.0, "most": 0.12, "sum": 0.48}}, "RPBE": {"lengths_scaled_by": 1.0122, "ballistic_conductance_along": {"[111]": {"in_quanta_of_2e2_over_h": 1.84, "per_area_of_the_cross_section_per_fOhm_m2": 0.48, "the_bulk's_per_fOhm_m2": 0.535, "over_the_bulk's": 0.897, "quanta_with_the_chemical_potential_shifted_by_eV": {"-0.2": 3.39, "-0.1": 2.39, "+0.1": 2.69, "+0.2": 4.53}, "percent_in_the_up_spin": 30, "conductivity_over_the_bulk's_if_all_states_had_one_lifetime": 0.45}}, "density_of_states_at_the_chemical_potential_per_eV_and_atom_of_the_conductor": 0.963, "the_bulk's_density_of_states": 0.328, "work_function_eV": 3.78, "excess_energy_eV_per_atom": 1.083, "excess_energy_per_nominal_surface_J_m2": 1.51, "moments_in_the_atoms'_spheres_muB": {"least": 0.0, "most": 0.16, "sum": 0.56}}}, "agreement_on_the_conductance_per_area": {"[111]": {"range_across_methods_as_percent_of_their_mean": 29, "it_is": "within 3% of the bulk's in at least one method"}}, "inside_the_wire": {"about": "In r²SCAN. The shares of the conductance along [111] weigh each state by its projections on the atoms' spheres, which favour d orbitals.", "a_bond_joins_atoms_of_the_ideal_cut_within_A": 3.47, "percent_of_the_bulk's_bonds_lost": 46, "mean_change_in_a_bond's_length_percent": -1.3, "widest_distance_across_between_nuclei_A": 4.5, "percent_of_atoms_that_lost_a_bond": 100, "percent_of_the_conductance_on_those": 100}, "structure_in_r²SCAN": {"repeat_A": [[7.0782, 0.0, 0.0]], "currents'_directions": {"[111]": [1.0, 0.0, 0.0]}, "atoms_A": [["Al", 2.361, 3.011, 6.387], ["Al", 4.717, 4.024, 8.142], ["Al", 0.0, 5.039, 6.386], ["Sc", 0.0, 2.271, 7.985], ["Sc", 4.72, 4.025, 4.946], ["Al", 4.732, 1.755, 6.539], ["Al", -0.01, 2.519, 5.221], ["Sc", 2.359, 5.78, 7.984], ["Al", 2.346, 3.264, 9.153], ["Al", 2.372, 5.532, 5.222], ["Al", 0.009, 4.788, 9.151], ["Al", 4.706, 6.293, 6.542]], "their_moments_muB": [0.01, 0.01, 0.01, 0.46, 0.46, 0.12, 0.12, 0.46, 0.12, 0.12, 0.12, 0.12]}, "notes_on_the_results": {"doubts": ["In PBEsol and RPBE the structure from r²SCAN's first relaxation is over 10 meV lower than this one, and has a conductance that differs by over a tenth. So any agreement between the methods rests on this structure.", "It has moments in r²SCAN, unlike the bulk in these runs. r²SCAN tends to overestimate a metal's moments, so they may be too large or spurious.", "The methods differ by over half on the largest moment, which is part of their spread.", "In r²SCAN two starts ended in different states of the spins, and this is the lowest that we found."]}, "run_times": ["r²SCAN relaxation of a bulk crystal, in VASP (4 atoms): 21 s on 16 vCPUs (AMD EPYC).", "r²SCAN bands of a bulk crystal, in VASP (4 atoms): 249 s on 32 vCPUs (Intel Xeon).", "PBEsol relaxation of a bulk crystal, in VASP, 2 runs (4 atoms): 11 to 19 s each on 16 vCPUs (AMD EPYC).", "PBEsol bands of a bulk crystal, in VASP (4 atoms): 132 s on 32 vCPUs (AMD EPYC).", "RPBE relaxation of a bulk crystal, in VASP, 2 runs (4 atoms): 11 to 17 s each on 16 vCPUs (AMD EPYC).", "RPBE bands of a bulk crystal, in VASP (4 atoms): 50 s on 32 vCPUs (AMD EPYC).", "PBEsol relaxation of a wire, in VASP, 2 runs (12 atoms): 59 to 75 s each on 32 vCPUs (AMD EPYC).", "r²SCAN relaxation of a wire, in VASP, 2 runs (12 atoms): 110 to 334 s each on 32 vCPUs (AMD EPYC).", "r²SCAN single point of a wire, in VASP, 8 runs (12 atoms): 99 to 1,002 s each on 32 vCPUs (AMD EPYC, Intel Xeon).", "r²SCAN bands of a wire, in VASP, 2 runs (12 atoms): 841 to 968 s each on 32 vCPUs (AMD EPYC).", "r²SCAN single point of a bulk crystal, in VASP (4 atoms): 105 s on 16 vCPUs (AMD EPYC).", "PBEsol bands of a wire, in VASP, 2 runs (12 atoms): 473 to 486 s each on 32 vCPUs (AMD EPYC).", "PBEsol single point of a wire, in VASP, 2 runs (12 atoms): 47 to 63 s each on 32 vCPUs (AMD EPYC).", "PBEsol single point of a bulk crystal, in VASP (4 atoms): 43 s on 16 vCPUs (AMD EPYC).", "RPBE bands of a wire, in VASP, 2 runs (12 atoms): 476 to 577 s each on 32 vCPUs (AMD EPYC).", "RPBE single point of a wire, in VASP, 2 runs (12 atoms): 82 to 271 s each on 32 vCPUs (AMD EPYC).", "RPBE single point of a bulk crystal, in VASP (4 atoms): 52 s on 16 vCPUs (AMD EPYC).", "r²SCAN relaxation and then bands of a wire, in VASP (12 atoms): 1,286 s on 32 vCPUs (AMD EPYC)."]}